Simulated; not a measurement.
{"formula": "ErMoB3", "space_group": "P2_1/m", "property": "electric field gradients and quadrupole couplings", "method": {"name": "r²SCAN", "program": "our DFT code", "known_error": "In our tests on 74 crystals, 83 quadrupole couplings of various elements lay typically 10% from the measured ones, and within 25% four times in five, though small ones can be far off."}, "notes": ["The gradients are for atoms at rest. Vzz is the tensor's principal value of largest size. A coupling is the size of eQVzz/h, for the isotope's tabulated quadrupole moment Q (Stone, IAEA, INDC(NDS)-0833, 2021). A site's number counts its element's sites in the structure's order.", "In our tests on five metals of lanthanides with 4f in the core, each relaxed in both codes, our DFT code's and VASP's gradients at atoms other than the lanthanide and Pt differed by up to a quarter, and small ones and their asymmetries by more.", "Any hyperfine field from the 4f moments of Er is left out.", "The remaining notes are on the crystal's structure and ground state.", "Er is calculated as trivalent, with its 4f electrons held in the core, so their moment and levels are left out. Its PAW file is pslibrary's, regenerated with an added f projector that was set by agreement with VASP."], "caution": "Some of these results are doubtful; see the notes after them.", "structure": {"cell": {"a": 5.393, "b": 3.146, "c": 6.799, "beta": 101.81}, "sites": [["Er", "2e", 0.1759, 0.25, 0.2098], ["Mo", "2e", 0.3111, 0.25, 0.7206], ["B", "2e", 0.5833, 0.25, 0.0242], ["B", "2e", 0.5876, 0.25, 0.5043], ["B", "2e", 0.9163, 0.25, 0.5071]], "relaxed_in": "r²SCAN", "starting_structure": "a measured one from the Crystallography Open Database"}, "values": {"sites": {"Er": {"Vzz_1e21_V_per_m2": null}, "Mo": {"Vzz_1e21_V_per_m2": -3.7, "asymmetry": 0.26, "isotope": "95Mo", "quadrupole_coupling_size_MHz": 1.97, "highest_NQR_line_MHz": 0.583}, "B1": {"Vzz_1e21_V_per_m2": 0.98, "asymmetry": 0.53, "Vzz_axis": "at 66° to its shortest bond (to B)", "isotope": "11B", "quadrupole_coupling_size_MHz": 0.965, "highest_NQR_line_MHz": 0.505}, "B2": {"Vzz_1e21_V_per_m2": -0.32, "asymmetry": 0.2, "Vzz_axis": "at 26° to its shortest bond (to B)", "isotope": "11B", "quadrupole_coupling_size_MHz": 0.312, "highest_NQR_line_MHz": 0.157}, "B3": {"Vzz_1e21_V_per_m2": -0.28, "asymmetry": 0.08, "Vzz_axis": "at 26° to its shortest bond (to B)", "isotope": "11B", "quadrupole_coupling_size_MHz": 0.275, "highest_NQR_line_MHz": 0.137}}}, "ground_state": {"method": "r²SCAN", "program": "our DFT code", "energy_above_hull_meV_per_atom": 0, "magnetic_order_without_4f_moments": "none"}, "notes_on_the_results": {"notes": ["In 10²¹ V/m², Vzz comes out as +8.45 (asymmetry 0.53) at Er. That isn't given as a value, since the 4f electrons are frozen as a round shell, which leaves out their own gradient.", "By Löwdin's projections, B1's p orbital along the axis of Vzz holds 0.81 electrons, and the two across it 0.88 each on average; B2's p orbital along the axis of Vzz holds 0.87 electrons, and the two across it 0.84 each on average; B3's p orbital along the axis of Vzz holds 0.88 electrons, and the two across it 0.85 each on average. These counts move charge from anions to cations, so they compare only between sites with like neighbours, and to about 0.03 electron. In our tests an imbalance of under 0.2 electron followed the gradient poorly.", "At Mo, a coarser mesh of k-points may change the gradient by up to a quarter, or by 0.04 × 10²¹ V/m² where it is small."]}, "run_times": {"this_property": ["Our DFT code, r²SCAN single point with electric field gradients, 2 runs (10 atoms): 16 s (1,600 k-points) and 26 s (3,456 k-points) on 16 vCPUs (AMD EPYC).", "Our DFT code, r²SCAN single point (10 atoms, 792 k-points): 8 s on 16 vCPUs (AMD EPYC).", "Together these used 13 vCPU-minutes."]}}